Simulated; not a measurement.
{"formula": "VCr2C2", "space_group": "Cmcm", "property": "electric field gradients and quadrupole couplings", "method": {"name": "r²SCAN", "program": "dft", "known_error": "In our tests on 74 crystals, none a known magnet or with a U, 83 quadrupole couplings lay typically 10% from the measured ones, but small ones can be far off, and in four salts with nearly degenerate d orbitals Fe's Mössbauer splittings were mostly 1.6 to 3 times too large."}, "notes": ["The gradients are for atoms at rest. Vzz is the tensor's principal value of largest size. A coupling is the size of eQVzz/h, for the isotope's tabulated quadrupole moment Q (Stone, IAEA, INDC(NDS)-0833, 2021). A site's number counts its element's sites in the structure's order.", "The gradients are those of the magnetic state, whose order, uneven filling of the orbitals or slight distortion can give a site a gradient or an asymmetry that the structure's symmetry forbids. Where it makes a site's atoms differ, the largest is given. An NQR line leaves out the hyperfine field of that order, which would split it.", "The remaining notes are on the crystal's structure and ground state.", "r²SCAN puts the magnetic metals Cr, Fe and Co too low in energy beside many of their compounds, so one that has been made can seem unstable, most of all where that element is among its competing phases.", "r²SCAN can give a metal moments that are too large, or that the real one lacks, and can choose the wrong order."], "caution": "Some of these results are doubtful; see the notes after them.", "values": {"sites": {"V": {"Vzz_1e21_V_per_m2": -2.83, "asymmetry": 0.27, "Vzz_axis": "along c", "isotope": "51V", "quadrupole_coupling_size_MHz": 3.56, "highest_NQR_line_MHz": 0.757}, "Cr": {"Vzz_1e21_V_per_m2": 2.69, "asymmetry": 0.52, "isotope": "53Cr", "quadrupole_coupling_size_MHz": 9.75, "highest_NQR_line_MHz": 5.09}, "C1": {"Vzz_1e21_V_per_m2": -0.95, "asymmetry": 0.4}, "C2": {"Vzz_1e21_V_per_m2": 1.79, "asymmetry": 0.63}}}, "structure": {"cell": {"a": 2.877, "b": 9.451, "c": 7.074}, "sites": [["V", "4c", 0, 0.0918, 0.25], ["Cr", "8f", 0, 0.3573, 0.0797], ["C", "4a", 0, 0, 0], ["C", "4c", 0, 0.7375, 0.25]], "relaxed_in": "r²SCAN", "starting_structure": "a calculated one from the Alexandria database"}, "ground_state": {"method": "r²SCAN", "program": "dft", "energy_above_hull_meV_per_atom": 79, "magnetic_order": "antiferromagnetic"}, "notes_on_the_results": {"notes": ["By Löwdin's projections, V's d orbitals hold 3.84 electrons, and dxy + dx²−y² − (dxz + dyz)/2 − dz² is −0.03, with z along the axis of Vzz. These counts move charge from anions to cations, so they compare only between sites with like neighbours, and to about 0.03 electron. A positive imbalance makes Vzz more positive, but uneven p orbitals, which aren't counted, often outweigh it.", "At Cr, C1 and C2, a coarser mesh of k-points may change the gradient by up to a quarter, or by 0.04 × 10²¹ V/m² where it is small.", "The remaining notes are on the crystal's structure and ground state.", "In its magnetic order, a distortion shifts atoms by up to 0.02 Å, which is averaged out in the structure that is given."]}, "run_times": {"this_property": ["r²SCAN single point with electric field gradients, 2 runs (20 atoms, spin-polarised): 76 s (448 k-points) and 2.5 min (960 k-points) on 16 vCPUs (AMD EPYC).", "r²SCAN single point (20 atoms, 480 k-points, spin-polarised): 2.0 min on 16 vCPUs (AMD EPYC).", "Together these used 94 vCPU-minutes."]}}